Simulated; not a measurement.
{"material": "WSSe on WSe₂", "family": "stacked monolayers of transition-metal dichalcogenides", "design": {"first": "WSe2", "second": "WSSe"}, "what": "The band offsets of one monolayer on another. The barrier for an electron is the second sheet's conduction edge less the first's, and for a hole the first's valence edge less the second's. Where a sheet's two faces are of different elements, the one named last faces the other sheet. A polar sheet's free structure may be given either way up. No sheet's stability was tested. Structures are Cartesian, in Å.", "method": "Each free sheet is relaxed in r²SCAN+rVV10 within its structure type, after a rough relaxation in PBEsol. Its band edges against the vacuum are HSE06's, with r²SCAN's shift by spin–orbit coupling. A slightly strained common cell, relaxed in r²SCAN+rVV10, adds the dipole that joining makes. It stands for a twisted or incommensurate stack, on which the spacing and binding depend. The sheets' mixing of states and screening of each other are left out, as are excitons, and an alloy is one ordered cell. All is in VASP, without spin polarisation.", "check_against_measurements": {"summary": "Five measured barriers for electrons, all between dichalcogenides of Mo, W or Pt, were missed by 0.07 eV on average, and the difference between two that share a sheet by 0.13 eV, against 0.29 for predicting no change. Three are differences of excitons' energies that neglect their binding, so are probably too small (Baranowski 2017, Catanzaro 2023, Zhao 2024), one is converted from a valence offset (Li 2021, with Goryca 2019's gaps), and the only one from tunnelling spectra was missed by 0.26 eV (Zhang 2025). No polar sheet, no sheet of Zr, Hf or Pd, and no gap or binding energy was checked.", "properties": {"barrier for electrons": {"bar": "missed, with only five measured junctions and four independent changes, where it asks for six of each (their error in a change was 0.13 eV, against 0.29 for predicting none)", "least_change_taken_as_resolved": "0.3 eV"}}, "failed": {"barrier for holes": "an error in a change of 1.12 eV, against a bar of 0.35 and 1.07 for predicting no change, mostly through three doubtful measurements among nine"}}, "caution": "Some of these results are doubtful; see the notes after them.", "first": {"name": "WSe2", "formula": "WSe2", "structure_type": "trigonal prisms, like MoS₂", "edges_against_the_facing_vacuum_eV": {"r2SCAN": {"valence": -5.308, "conduction": -3.622}, "HSE06": {"valence": -5.493, "conduction": -3.472}, "HSE06_with_spin_orbit_shift": {"valence": -5.248, "conduction": -3.527}}, "edges_in_this_cell's_zone": ["K", "K"], "gap_eV": 1.72, "least_direct_gap_eV": 1.72, "vacuum_rise_from_far_to_facing_side_eV": -0.0, "before_relaxing": {"symbols": ["Se", "W", "Se"], "cell": [[3.3667, 0.0, 0.0], [-1.68335, 2.915648, 0.0], [0.0, 0.0, 17.362545]], "positions": [[-0.0, 1.943765, 7.0], [0.0, 0.0, 8.681272], [-0.0, 1.943765, 10.362545]]}, "relaxed": {"symbols": ["Se", "W", "Se"], "cell": [[3.304491, 0.0, 0.0], [-1.652245, 2.861773, 0.0], [0.0, 0.0, 17.333978]], "positions": [[-0.0, 1.907849, 7.0], [-0.0, 0.0, 8.666989], [-0.0, 1.907849, 10.333978]]}}, "second": {"name": "WSSe", "formula": "WSeS", "structure_type": "trigonal prisms, like MoS₂", "edges_against_the_facing_vacuum_eV": {"r2SCAN": {"valence": -5.272, "conduction": -3.432}, "HSE06": {"valence": -5.459, "conduction": -3.272}, "HSE06_with_spin_orbit_shift": {"valence": -5.229, "conduction": -3.325}}, "edges_in_this_cell's_zone": ["K", "K"], "gap_eV": 1.904, "least_direct_gap_eV": 1.904, "vacuum_rise_from_far_to_facing_side_eV": -0.709, "before_relaxing": {"symbols": ["S", "W", "Se"], "cell": [[3.1702, 0.0, 0.0], [-1.5851, 2.745474, 0.0], [0.0, 0.0, 17.387262]], "positions": [[0.0, 1.830316, 7.0], [0.0, 0.0, 8.583144], [0.0, 1.830316, 10.387262]]}, "relaxed": {"symbols": ["S", "W", "Se"], "cell": [[3.237731, 0.0, 0.0], [-1.618866, 2.803957, 0.0], [0.0, 0.0, 17.230382]], "positions": [[-0.0, 1.869305, 7.0], [-0.0, 0.0, 8.529773], [-0.0, 1.869305, 10.230382]]}}, "alignment": "type II, with electrons in WSe₂ and holes in WSSe, 1.71 eV apart", "barriers_from_first_into_second_eV": {"electron": 0.194, "hole": -0.011}, "stack": {"principal_strains": [[-0.01, -0.01], [0.0104, 0.0104]], "spacing_A": 3.548, "rigid_binding_meV_per_A2": 17.7, "rise_of_second_sheet_by_the_dipole_eV": -0.007, "before_relaxing": {"symbols": ["Se", "W", "Se", "Se", "W", "Se", "Se", "W", "Se", "Se", "W", "Se", "Se", "W", "Se", "Se", "W", "Se", "Se", "W", "Se", "S", "W", "Se", "S", "W", "Se", "S", "W", "Se", "S", "W", "Se", "S", "W", "Se", "S", "W", "Se", "S", "W", "Se"], "cell": [[8.654996, 0.0, 0.0], [4.327498, 7.495447, 0.0], [0.0, 0.0, 23.84036]], "positions": [[8.654996, 4.996965, 7.0], [7.418568, 6.424669, 8.666989], [8.654996, 4.996965, 10.333978], [3.09107, 3.926187, 7.0], [10.509638, 5.353891, 8.666989], [3.09107, 3.926187, 10.333978], [6.18214, 2.855409, 7.0], [4.945712, 4.283113, 8.666989], [6.18214, 2.855409, 10.333978], [9.27321, 1.78463, 7.0], [8.036782, 3.212335, 8.666989], [9.27321, 1.78463, 10.333978], [3.709284, 0.713852, 7.0], [2.472856, 2.141556, 8.666989], [3.709284, 0.713852, 10.333978], [11.127852, 7.138521, 7.0], [5.563926, 1.070778, 8.666989], [11.127852, 7.138521, 10.333978], [5.563926, 6.067743, 7.0], [0.0, 0.0, 8.666989], [5.563926, 6.067743, 10.333978], [8.964995, 5.166965, 16.84036], [10.201424, 6.594669, 15.310587], [8.964995, 5.166965, 13.609978], [8.346781, 1.95463, 16.84036], [9.58321, 3.382335, 15.310587], [8.346781, 1.95463, 13.609978], [5.873925, 4.096187, 16.84036], [7.110354, 5.523891, 15.310587], [5.873925, 4.096187, 13.609978], [5.255711, 0.883852, 16.84036], [6.49214, 2.311556, 15.310587], [5.255711, 0.883852, 13.609978], [2.782855, 3.025409, 16.84036], [4.019284, 4.453113, 15.310587], [2.782855, 3.025409, 13.609978], [6.492139, 7.308521, 16.84036], [3.40107, 1.240778, 15.310587], [6.492139, 7.308521, 13.609978], [12.056065, 6.237743, 16.84036], [0.31, 0.17, 15.310587], [12.056065, 6.237743, 13.609978]]}, "relaxed": {"symbols": ["Se", "W", "Se", "Se", "W", "Se", "Se", "W", "Se", "Se", "W", "Se", "Se", "W", "Se", "Se", "W", "Se", "Se", "W", "Se", "S", "W", "Se", "S", "W", "Se", "S", "W", "Se", "S", "W", "Se", "S", "W", "Se", "S", "W", "Se", "S", "W", "Se"], "cell": [[8.654996, 0.0, 0.0], [4.327498, 7.495447, 0.0], [0.0, 0.0, 24.115461]], "positions": [[8.654976, 4.996983, 7.00085], [7.41759, 6.425443, 8.67943], [8.653127, 4.995909, 10.352833], [3.091096, 3.926409, 7.000137], [10.509907, 5.354576, 8.678913], [3.092548, 3.929092, 10.357715], [6.182331, 2.855473, 7.000298], [4.946619, 4.2831, 8.679677], [6.18265, 2.852165, 10.3605], [9.273287, 1.784707, 7.0], [8.036617, 3.211075, 8.678747], [9.276813, 1.784616, 10.357356], [3.709151, 0.713799, 7.000361], [2.473581, 2.142134, 8.679244], [3.708925, 0.714968, 10.361358], [11.127821, 7.138391, 7.000169], [5.563429, 1.070511, 8.67936], [11.125318, 7.14046, 10.359828], [5.564041, 6.067739, 7.000234], [-4.8e-05, -0.000312, 8.67959], [5.563309, 6.066341, 10.360753], [8.965057, 5.166957, 17.115194], [10.201926, 6.595549, 15.596784], [8.967923, 5.168351, 13.912465], [8.34698, 1.954874, 17.115461], [9.583052, 3.381737, 15.597107], [8.342778, 1.955622, 13.907812], [5.873461, 4.096236, 17.115371], [7.110115, 5.524799, 15.596369], [5.873218, 4.097313, 13.905758], [5.256151, 0.883207, 17.115269], [6.491505, 2.311458, 15.597165], [5.256839, 0.884448, 13.903756], [2.782713, 3.026103, 17.11536], [4.019081, 4.452393, 15.596156], [2.782046, 3.021931, 13.907665], [6.491935, 7.308103, 17.115388], [3.401649, 1.239853, 15.595752], [6.493172, 7.309753, 13.904705], [12.055809, 6.237628, 17.114035], [0.310185, 0.170372, 15.595331], [12.056178, 6.235645, 13.906283]]}}, "notes_on_the_results": {"warnings": ["One barrier is too near zero for this method to settle the type of alignment."]}, "run_times": ["r²SCAN+rVV10 relaxation of a free sheet in VASP, on 10×10 k-points, 2 runs (3 atoms): 314 to 328 s each on 16 vCPUs (Intel Xeon).", "r²SCAN and HSE06 bands of a free sheet in VASP, on 18×18 k-points, 2 runs (3 atoms): 209 to 591 s each on 16 vCPUs (AMD EPYC, Intel Xeon).", "r²SCAN bands of a free sheet with spin–orbit coupling in VASP, on 36×36 k-points, 2 runs (3 atoms): 524 to 575 s each on 16 vCPUs (AMD EPYC).", "r²SCAN+rVV10 search for the stack's spacing in VASP, on 3×3 k-points (42 atoms): 1,738 s on 16 vCPUs (AMD EPYC).", "r²SCAN+rVV10 relaxation of the stack in VASP, on 3×3 k-points (42 atoms): 1,229 s on 16 vCPUs (Intel Xeon).", "r²SCAN+rVV10 energy and dipole of the stack in VASP, on 3×3 k-points (42 atoms): 673 s on 16 vCPUs (Intel Xeon).", "r²SCAN+rVV10 energy and dipole of the stack's lower sheet in VASP, on 3×3 k-points (21 atoms): 383 s on 16 vCPUs (Intel Xeon).", "r²SCAN+rVV10 energy and dipole of the stack's upper sheet in VASP, on 3×3 k-points (21 atoms): 413 s on 16 vCPUs (Intel Xeon)."]}